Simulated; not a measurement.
{"formula": "C18H6Ag2N14", "space_group": "P2_1/c", "property": "refractive index and optical absorption", "method": {"name": "r²SCAN+rVV10 by independent particles, moved to HSE06's gap, without excitons, local fields, phonons or spin–orbit coupling", "program": "dft", "known_error": "In our tests on 54 crystals with direct gaps over 1.2 eV, it missed the refractive index measured below the gap by 3% on average, while Abbe numbers were about a quarter too high, and absorption near the edge was often only half the measured."}, "notes": ["The onsets share the error of HSE06's gap. In our tests on 80 compounds of Cu or Ag, HSE06 missed the measured gap by 0.35 eV on average, and was usually too narrow."], "caution": "Some of these results are doubtful; see the notes after them.", "values": {"refractive_index_at_long_wavelengths": 1.95, "electronic_permittivity": 3.82, "refractive_index_at_589_nm": 1.8, "refractive_index_at_589_nm_by_polarisation": {"at 4° from a": 1.63, "along b": 1.68, "nearly perpendicular to the ab plane": 2.06}, "birefringence_at_long_wavelengths": 0.464, "birefringence_at_589_nm": 0.428, "abbe_number": null, "onset_of_direct_absorption_at_1_per_μm_eV": 1.91, "onset_above_band_gap_eV": 0.0, "onset_of_direct_absorption_at_10_per_μm_eV": 1.97, "direct_absorption_at_589_nm_per_μm": 4.6, "efficiency_of_an_ideal_solar_cell_0.5_μm_thick_by_direct_absorption_percent": 22.7}, "structure": {"cell": {"a": 6.708, "b": 8.426, "c": 16.798, "beta": 94.7}, "sites": [["Ag", "4e", 0.2013, 0.1479, 0.4257], ["C", "4e", 0.0121, 0.1251, 0.147], ["C", "4e", 0.024, 0.5195, 0.6071], ["C", "4e", 0.0662, 0.7407, 0.8933], ["C", "4e", 0.0857, 0.1362, 0.227], ["C", "4e", 0.3159, 0.5158, 0.0966], ["C", "4e", 0.3716, 0.5222, 0.1777], ["C", "4e", 0.4415, 0.235, 0.5924], ["C", "4e", 0.4652, 0.1111, 0.712], ["C", "4e", 0.4758, 0.1225, 0.0434], ["N", "4e", 0.0351, 0.6407, 0.5743], ["N", "4e", 0.1292, 0.6291, 0.9273], ["N", "4e", 0.153, 0.1458, 0.2928], ["N", "4e", 0.3496, 0.1136, 0.5538], ["N", "4e", 0.4577, 0.1404, 0.9636], ["N", "4e", 0.482, 0.0147, 0.919], ["N", "4e", 0.5017, 0.2402, 0.6697], ["H", "4e", 0.241, 0.6136, 0.0645], ["H", "4e", 0.3444, 0.625, 0.2137], ["H", "4e", 0.4896, 0.6133, 0.7243]], "relaxed_in": "r²SCAN+rVV10", "starting_structure": "a measured one from the Crystallography Open Database"}, "ground_state": {"method": "r²SCAN+rVV10", "program": "dft", "energy_above_hull_meV_per_atom": 420, "magnetic_order": "none"}, "notes_on_the_results": {"notes": ["Every transition is moved up by 0.96 eV, which makes the least direct gap 1.91 eV, as in HSE06. That is also its band gap.", "The transition across r²SCAN+rVV10's least direct gap, at Γ, is weak: its Kane energy 2|p|²/m is 0.07 eV, as a mean over polarisations. That is summed over the 2 transitions within about 0.03 eV of the lowest. The first transition at that point whose mean Kane energy is 1 eV or more lies 2.49 eV higher. But absorption is strong just above that gap, so the transition across the least direct gap doesn't describe the edge.", "The polarisations' onsets lie close together: their spread, from where one reaches 1 per μm to where all do, is 0.03 eV.", "Up to 9 eV, the mean ε₂, smoothed by 0.1 eV, has 5 peaks, of which the lowest in energy and the most prominent are 1.5 at 2.0 eV, 3.9 at 4.6 eV, 5.2 at 6.3 eV and 3.1 at 7.1 eV.", "Light of 589 nm lies above the direct gap, so the index there is the real part of a complex one, which we haven't tested and which can change fast with the wavelength. The mean index doesn't rise from 656 nm to 486, where it is 2.37 and 1.92, so it has no Abbe number.", "Sunlight (AM1.5G) offers 16.8 mA/cm² above the band gap of 1.91 eV, of which a film 500 nm thick on a mirror, with no reflection at its front, absorbs 15.3. With only the radiative loss of a perfect absorber with that gap, a film's efficiency would be 22.7%. That is as uncertain as the absorption near the edge.", "The shift exceeds the gap that it corrects, so the strength of the absorption near the edge is uncertain. Local fields would lower the index and the absorption most for light polarised perpendicular to its layers. In our tests on four layered semiconductors, that index less the one within the layers was 0.2 to 0.6 too high, so a large birefringence may be half the real one, and a small one many times too small or of the wrong sign.", "The remaining notes are on the crystal's structure and ground state.", "At its size, the gap in r²SCAN+rVV10 is typically 20 to 40% too narrow, by our tests, and can be under half the real one."]}, "run_times": {"this_property": ["HSE06 single point with band energies (80 atoms, 8 k-points, bands at 7 k-points): 74 s on 32 vCPUs (AMD EPYC).", "r²SCAN+rVV10 single point with independent-particle optics (80 atoms, 48 k-points, 24-point k-mesh for the optics, 400 bands, k·p interpolation between the k-points): 92 s on 16 vCPUs (AMD EPYC).", "r²SCAN+rVV10 single point with independent-particle optics (80 atoms, 48 k-points, 1 k-point for the optics, 98 empty bands): 86 s on 16 vCPUs (AMD EPYC).", "Together these used 87 vCPU-minutes."]}}